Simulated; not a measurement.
{"formula": "Ca3Mn2WO9", "space_group": "P2_1/c", "property": "relaxed structure and formation energy", "method": {"name": "r²SCAN+U (U = 1.7 eV on Mn and 3 eV on W)", "program": "dft", "known_error": "On oxides and halides with a U in our tests, it missed measured formation enthalpies by 0.03 eV per atom and volumes by 1% on average. Its competing phases and elements may have used any of our builds. Put on one zero, their energies agreed within 0.13 meV per atom in nine of ten, but about one magnetic run in fifty ended in another state."}, "notes": ["A learned potential took the relaxation's first steps, and DFT finished it. No distortion of lower symmetry was looked for, except any that an order of spins or orbitals brings, so the crystal may be unstable against one.", "The values with spin–orbit coupling rest on a further run, with no atom moved and the spins started along c. All the others leave it out.", "The hull is built from a list of measured and predicted phases of these elements, in the same method. Most of those were relaxed by a learned potential and then loosely by DFT, which in a few left the potential's cell as it was.", "The energies of the metals with a U, and of O₂, F₂ and Cl₂, each have a shift that is fitted to measured formation enthalpies.", "A label such as Ca1 counts that element's sites, in the structure's order.", "The formation energy is relative to fcc Ca, Mn's fitted energy, W's fitted energy and O₂'s fitted energy.", "The formation energy isn't corrected for spin–orbit coupling.", "In our tests on oxides, the gap in r²SCAN with a U missed measured ones by 0.5 eV on average, and was about as often too wide as too narrow.", "r²SCAN+U can choose the wrong magnetic order, or give one to a crystal that really has none."], "caution": "Some of these results are doubtful; see the notes after them.", "structure": {"cell": {"a": 7.777, "b": 5.503, "c": 17.785, "beta": 115.52}, "sites": [["Ca", "4e", 0.0777, 0.0371, 0.8354], ["Ca", "4e", 0.2345, 0.5545, 0.0029], ["Ca", "4e", 0.3893, 0.06, 0.1543], ["Mn", "2a", 0, 0, 0], ["Mn", "2b", 0.5, 0, 0], ["Mn", "4e", 0.1654, 0.5108, 0.1666], ["W", "4e", 0.3356, 0.0085, 0.3323], ["O", "4e", 0.1111, 0.1936, 0.5739], ["O", "4e", 0.1304, 0.0288, 0.3627], ["O", "4e", 0.1312, 0.6988, 0.5973], ["O", "4e", 0.1907, 0.2106, 0.2367], ["O", "4e", 0.2128, 0.7206, 0.2651], ["O", "4e", 0.2351, 0.5228, 0.4765], ["O", "4e", 0.4445, 0.2048, 0.8951], ["O", "4e", 0.4655, 0.0219, 0.7025], ["O", "4e", 0.4786, 0.6864, 0.9268]], "relaxed_in": "r²SCAN+U (U = 1.7 eV on Mn and 3 eV on W)", "before_relaxation": {"source": "a calculated one from the Materials Project", "space_group": "P2_1/c", "cell": {"a": 7.877, "b": 5.59, "c": 18.057, "beta": 115.53}, "sites": [["Ca", "4e", 0.0781, 0.0428, 0.8365], ["Ca", "4e", 0.2346, 0.5541, 0.0033], ["Ca", "4e", 0.3899, 0.0555, 0.1546], ["Mn", "2a", 0, 0, 0], ["Mn", "2b", 0.5, 0, 0], ["Mn", "4e", 0.1657, 0.5062, 0.1667], ["W", "4e", 0.3349, 0.003, 0.3319], ["O", "4e", 0.1142, 0.195, 0.5732], ["O", "4e", 0.1303, 0.0261, 0.3636], ["O", "4e", 0.1326, 0.6998, 0.5977], ["O", "4e", 0.1887, 0.2003, 0.2356], ["O", "4e", 0.2129, 0.712, 0.2664], ["O", "4e", 0.2337, 0.528, 0.4752], ["O", "4e", 0.4451, 0.2096, 0.8939], ["O", "4e", 0.465, 0.0292, 0.703], ["O", "4e", 0.4813, 0.6916, 0.9275]]}}, "values": {"formation_energy_eV_per_atom": -2.716, "energy_above_hull_meV_per_atom": 21, "band_gap_eV": 0.05, "gap_is_direct": false, "least_direct_gap_eV": 0.55, "density_g_per_cm3": 5.4, "volume_Å3_per_atom": 11.45, "magnetic_order": "ferromagnetic", "kind_of_order_is_decided_in_this_method": false, "net_moment_μB_per_formula_unit": 8.0, "band_gap_with_spin_orbit_eV": 0.05, "dimensions_of_bonding": 3, "is_polar": false, "nearest_neighbours_Å": {"Mn–O": 1.89, "W–O": 1.9, "Ca–O": 2.29}, "neighbours": {"Ca1 and Ca2": "8 O at 2.29 to 2.86 Å [more O from 3.15 Å]", "Ca3": "9 O at 2.31 to 2.93 Å [1 more O at 3.30 Å]", "Mn1, Mn2 and Mn3": "6 O at 1.89 to 2.15 Å [MnO₆ octahedron, uneven bonds, angles 87 to 95°]", "W": "6 O at 1.90 to 1.97 Å [WO₆ octahedron]", "O1 and O3": "2 Mn at 1.89 to 2.08 Å (154 to 155° apart) and 3 Ca at 2.31 to 2.56 Å", "O2 and O8": "1 W at 1.90 Å, 1 Mn at 2.13 to 2.15 Å and 2 Ca at 2.31 to 2.44 Å", "O4 and O7": "1 W at 1.91 to 1.94 Å, 1 Mn at 2.03 to 2.06 Å (W–O–Mn 148 to 151°) and 3 Ca (1 at 2.35 to 2.36 and 2 at 2.67 to 2.74 Å)", "O5 and O9": "1 W at 1.90 to 1.97 Å, 1 Mn at 1.99 to 2.12 Å (W–O–Mn 149 to 150°) and 3 Ca (2 at 2.41 to 2.57 and 1 at 2.86 to 2.93 Å)", "O6": "2 Mn at 1.92 and 2.05 Å (157° apart) and 3 Ca (1 at 2.29, 1 at 2.37 and 1 at 2.89 Å)"}, "shortest_distances_of_other_pairs_Å": {"Ca–Mn": 3.04, "Ca–W": 3.21, "Ca–Ca": 3.65, "Mn–Mn": 3.79, "Mn–W": 3.82}, "lowest_mixture_of_other_formulas": [{"formula": "CaMn2O4", "space_group": "Pbcm", "share_of_atoms": 0.467, "formation_energy_eV_per_atom": -2.469}, {"formula": "Ca3WO6", "space_group": "R-3", "share_of_atoms": 0.333, "formation_energy_eV_per_atom": -3.064, "structure_is_from": "the Materials Project"}, {"formula": "CaWO4", "space_group": "I4_1/a", "share_of_atoms": 0.2, "formation_energy_eV_per_atom": -2.815, "structure_is_from": "the Materials Project"}], "energy_above_that_mixture_meV_per_atom": 21}, "notes_on_the_results": {"notes": ["Through its 8 O, Ca1 shares faces with 1 Mn and 1 W, edges with 4 Ca, 3 Mn and 1 W, and corners with 7 Ca, 1 Mn and 1 W. Through its 8 O, Ca2 shares faces with 1 Ca and 2 Mn, edges with 3 Ca, 2 Mn and 2 W, and corners with 6 Ca and 2 Mn. Through its 9 O, Ca3 shares faces with 1 Ca, 3 Mn and 1 W, edges with 3 Ca, 1 Mn and 1 W, and corners with 7 Ca, 1 Mn and 1 W. Through its 6 O, Mn1 shares faces with 4 Ca, edges with 2 Ca, and corners with 2 Ca and 6 Mn (Mn–O–Mn 154 to 157°). Through its 6 O, Mn2 shares faces with 4 Ca, edges with 2 Ca, and corners with 2 Ca, 2 Mn (Mn–O–Mn 157°) and 4 W. Through its 6 O, Mn3 shares faces with 2 Ca, edges with 4 Ca, and corners with 2 Ca, 2 Mn (Mn–O–Mn 154 to 155°) and 4 W. Through its 6 O, W shares faces with 2 Ca, edges with 4 Ca, and corners with 2 Ca and 6 Mn.", "The Ca₃WO₆ in the mixture lies 8 meV per atom below a measured form, which is in space group P2_1/c (COD 1563081).", "No other structure of this formula was found to lie lower.", "The magnetic order is undecided, since the lowest states are too close to rank with confidence.", "Occupations of the d shells' natural orbitals, out of 1 for each spin, with U = 1.7 eV on Mn and 3 eV on W: Mn1, majority 1.00 × 2, 0.99, 0.88, 0.54 and minority 0.23, 0.16, 0.09 × 2, 0.07; Mn2, majority 1.00, 0.99 × 2, 0.97, 0.52 and minority 0.22, 0.13, 0.09, 0.08, 0.05; Mn3, majority 1.00, 0.99 × 2, 0.96, 0.52 and minority 0.22, 0.14, 0.09, 0.08, 0.06; W, majority 0.41, 0.40, 0.36, 0.35 × 2 and minority 0.40, 0.39, 0.35, 0.33, 0.32.", "The electrons with a U may settle in several states, and this is the lowest that a search found in this cell.", "The band gap is indirect, from a point near k = (0.49, 0.26, −0.71) to a point near k = (0.03, 0, 0.37). Both edges of the gap belong to the majority spin. The least direct gap within one spin lies at Γ. Here k is in the reciprocal axes of the conventional cell."]}, "run_times": {"relaxation_and_ground_state": ["The learned potential PET-OMat, first guess at the structure, which DFT may not use (60 atoms): 83 s on 4 vCPUs (AMD EPYC).", "r²SCAN+U single point, 55 runs (spin-polarised): from 20 s (60 atoms, 12 k-points) to 11 min (120 atoms, 72 k-points) on 16 vCPUs, summing to 1.9 h.", "r²SCAN+U single point, 3 runs (60 atoms, spin-polarised): from 38 s (8 k-points, light settings) to 61 s (12 k-points) on 4 vCPUs (Intel Xeon), summing to 2.5 min.", "r²SCAN+U single point, 2 runs (spin-polarised): 11 s (60 atoms, 144 k-points) and 20 s (120 atoms, 72 k-points) on one H100 GPU.", "r²SCAN+U search for the lowest filling of the orbitals (60 atoms, 6 k-points, spin-polarised, light settings): 25 s on one H100 GPU.", "r²SCAN+U search for the lowest filling of the orbitals (60 atoms, 6 k-points, spin-polarised, light settings): 1.9 min on 4 vCPUs (Intel Xeon Platinum 8488C).", "r²SCAN+U relaxation, 5 runs (spin-polarised): from 59 s (60 atoms, 30 k-points, 7 steps) to 10 min (120 atoms, 18 k-points, 8 steps) on 16 vCPUs, summing to 22 min.", "r²SCAN+U relaxation, 2 runs (60 atoms, 30 k-points, spin-polarised): 10 s (10 steps) and 13 s (12 steps) on one H100 GPU.", "r²SCAN+U single point with band energies (60 atoms, 144 k-points, bands at 111 k-points, spin-polarised): 12 s on one H100 GPU.", "r²SCAN+U single point with band energies, 3 runs (60 atoms, spin-polarised): from 67 s (36 k-points, bands at 18 k-points) to 3.1 min (144 k-points, bands at 25 k-points) on 16 vCPUs (AMD EPYC), summing to 7.0 min.", "r²SCAN+U+SOC single point with band energies (60 atoms, 36 k-points, bands at 18 k-points): 3.8 min on 16 vCPUs (AMD EPYC).", "Together these used 40 vCPU-hours and 90 s of an H100."]}}